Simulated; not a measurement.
{"formula": "Cu2CdSiS4", "space_group": "Pmn2_1", "property": "vacancy", "of": {"defect": "Cu vacancy", "charge": 0}, "method": {"name": "r²SCAN supercell, relaxed in a fixed cell", "program": "dft", "known_error": "In 25 pure metals the vacancy's energy was 0.3 eV from the measured one on average and up to 1.1 eV off, and five vacancies other than O's in compounds with a gap were 0.2 to 1.1 eV too low; no alloy or metallic compound was checked, and of magnetic compounds only two oxides, whose O vacancies were 0.3 and 0.9 eV too high."}, "notes": ["It is in a supercell of 64 atoms that repeats every 11.8 Å.", "In the compound the chemical potential of Cu is at most its element's, and wherever it is lower, the vacancy costs less by as much.", "This functional tends to spread holes that may really be localised, with a distortion and a deep level, and no starting structure was made to localise one.", "Only the neutral defect was calculated, though in a crystal with a gap a charged one may cost less.", "The remaining notes are on the crystal's structure and ground state.", "r²SCAN puts Cu's and Ag's filled d levels too high, so such a compound's gap is typically 0.6 to 1.1 eV too narrow, and can close."], "caution": "Some of these results are doubtful; see the notes after them.", "values": {"formation_energy_with_its_atom_put_in_its_element_eV": 0.53, "the_same_with_no_atom_moved_eV": 0.7, "element_as": "fcc Cu (space group Fm-3m)", "change_of_net_moment_muB": null}, "structure": {"cell": {"a": 7.611, "b": 6.44, "c": 6.239}, "sites": [["Cu", "4b", 0.2484, 0.1752, 0], ["Cd", "2a", 0, 0.3468, 0.4969], ["Si", "2a", 0, 0.6809, 0.9934], ["S", "2a", 0, 0.359, 0.9042], ["S", "2a", 0, 0.7086, 0.3361], ["S", "4b", 0.2238, 0.8405, 0.8653]], "relaxed_in": "r²SCAN", "starting_structure": "a calculated one from the Materials Project"}, "ground_state": {"method": "r²SCAN", "program": "dft", "energy_above_hull_meV_per_atom": 0, "magnetic_order": "none"}, "notes_on_the_results": {"notes": ["Relaxing moves the nearest atoms: 4 S by 0.04 Å inwards on average.", "It has no moment in this cell, where both spins share an odd number of electrons equally, though a lone vacancy would have at least one unpaired. The crystal's gap in r²SCAN is 1.44 eV, and the vacancy leaves 1.0 holes in the valence band or near it. Electrons or holes crowd the band of so small a cell, and an estimate of that, 0.13 eV, has been taken off the energy. Even so, the vacancy's energy can lie 0.5 eV from a lone one's.", "A learned potential (PET-OMat) gave DFT its first guess, and found no other low minimum by pushing the atoms around this vacancy."]}, "run_times": {"this_property": ["The learned potential PET-OMat, relaxations of a supercell with a vacancy (63 atoms, 1 defect position): 26 s on 16 vCPUs (Intel Xeon).", "r²SCAN relaxation in a fixed cell, 2 runs (8 k-points): 34 s (63 atoms, 4 steps) and 45 s (64 atoms, 5 steps) on 16 vCPUs (AMD EPYC).", "r²SCAN single point, 4 runs (63 atoms): from 24 s (8 k-points) to 54 s (8 k-points, spin-polarised) on 16 vCPUs (AMD EPYC), summing to 2.7 min.", "r²SCAN single point, 2 runs (16 atoms): 10 s (32 k-points) and 16 s (64 k-points) on 4 vCPUs (AMD EPYC).", "Together these used 73 vCPU-minutes.", "Its runs, timed or not, include those on the perfect crystal, but not any shared ones behind its element's energy."]}}